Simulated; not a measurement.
{"film": "Rh", "face": "Rh(111)", "precursor": "Rh(acac)3", "co_reactants": ["CH3OH"], "abbreviations": {"Hacac": "acetylacetone (enol), C5H8O2", "acac": "acetylacetonate, C5H7O2"}, "about": "A calculated cycle of thermal atomic layer deposition (ALD), in growth on one face of the film itself, so it says nothing of nucleation on another material. Its values are calculated, and use a measurement only where they say so. The precursor and the process may never have been tried, and volatility wasn't calculated. * marks an adsorbed species, (g) a gas and (s) a solid. Formulas show which atoms are joined, and no multiple bonds.", "caveat": "In rev-vdW-DF2's tests of this slab with Cl, CO and an adatom, a finer k-mesh than the energies' moved an energy of adsorption by up to 0.01 eV (0.6%), a wider cell (where the site was the same) by 0.04 eV (2.1%), and more held layers by 0.06 eV (3.0%), where the percentages are of those energies' mean size. The clean slab has no moment in rev-vdW-DF2, but r²SCAN+rVV10 has a magnetic state that is 3 meV an atom lower, which isn't used.", "series": ["Thermal ALD on Rh(111) with CH3OH, in which the metal's precursor changes", "Thermal ALD on Rh(111) from Rh(acac)3, in which the co-reactant changes", "Thermal ALD from Rh(acac)3 and CH3OH, in which the film or its face changes"], "conditions": "Rh(acac)3 at 10 Pa for 2 s, then CH3OH at 100 Pa for 10 s, each followed by 5 s in vacuum.", "method": {"slab": "The slab was cut from the crystal at rev-vdW-DF2's lattice (a = 3.811 Å), and is 6.6 Å thick, with its lowest 50% of atoms held.", "dft": "Plane-wave PAW DFT in our DFT code. Each adsorbed fragment and each step was calculated alone on a slab about 11 to 14 Å wide. Learned potentials proposed poses and paths, and rev-vdW-DF2 gave the structures and the adsorbates' harmonic vibrations. r²SCAN+rVV10, optB88-vdW and RPBE are single points on those. optB88-vdW is close kin to rev-vdW-DF2, so their agreement shows little. RPBE has no dispersion, and can leave a molecule unbound on those structures, which acts as a false barrier to its landing, so its kinetics means little for bulky precursors. r²SCAN+rVV10 would make this slab a magnet, so for states with a moment it ran without spin, and rev-vdW-DF2's change with spin was added. ", "network": "The steps were listed by rule: the loss of each ligand, the scissions of small fragments, chosen transfers of H and of ligands, and the ways to volatile products. A step outside that list may be faster. A metal complex or silane that any of our cycles doses is taken only in the pose in which it lands, even where a step makes it on the face. Some have a form that is lower by 0.2 to about 2 eV, so such a step can be far too slow. A larger ligand breaks down only by the one or two routes that a rough search with the learned potential PET-MAD found easiest, and takes H in one order. That choice matters: for one Ru precursor, adding other cycles' carbon fragments cut the growth 7 to 600 times, and the precursor's own deposition thousands of times.", "rates": "Harmonic transition-state theory, on the adsorbates' own modes less a saddle's lowest, with those under 50 cm⁻¹ raised to that, and ideal gases with their full entropy. There's no tunnelling, and equivalent paths count once. Diffusion and a molecule's landing in its adsorbed state are assumed to have no barrier. An atom joins or leaves a solid, with no barrier, as a bare adatom. On a flat face a lone one usually lies well above the solid, so the last ligand may leave more easily at a real step or island. A metal atom can also do so with one of the face's O, as at a kink, and in a further run with one halogen. Either can give etching, which may or may not be real. Where DFT's layers of a compound film's own elements, or of Al or Zn, gather into islands, atoms also pass straight between those and the solids, which can speed etching as well as growth, though a step's values are a lone adatom's. Other atoms first have to leave theirs.", "simulation": "Our own mean-field rate equations, with 15 sites a nm² and nothing fitted to measurements, ran from the clean face for up to 100 cycles. Residues can go on building up for thousands, so even a growth that isn't marked as still changing may later fall, or stop. By-products never return, one with a metal, Si or B but no C or H leaves no faster than its vapour pressure in that functional allows (where it isn't also a reactant, and the calculated solids and 100 Pa of O2 can make it up; RPBE's is often many powers of ten above the others', and can give false etching), and the face keeps its structure. In a cycle, residues stay on top and block the face, and a solid that their chemical potentials favour is only noted. The precursor was also run by itself, on the steps that all its cycles on this face share, and once more with its metal's carbides, nitrides, oxides and phosphides free to grow and one atomic layer of the film within reach. Any carbon of its own can also become graphite, with no barrier, in a third such run, and in no other. In those three its own O, and its N except on a nitride, are crowded as its other fragments are. No other solid has a surface of its own, so the model can miss the growth of an oxide that ends a real window. The cycles ended sooner only where they repeated exactly, or were very slow to integrate. Any others are marked as still changing if their deposit varied by over 5% plus 0.005 atoms a nm² in the last 30, unless they swing. A swing's mean can depend on the time steps. Bare foreign adatoms that are under 1e-20 a site name no solid, unless the face also holds islands of them, or bare carbon chains.", "crowding": "A fragment's binding weakens as in DFT's layers of it, or of one with the same two or more atoms other than H, and steeply beyond the densest, which a small cell can make too sharp for a large ligand. Any other, and NH3, is raised by the layer's spreading pressure times its van der Waals footprint, and if it's volatile by at most its binding. Any attraction in DFT's layers is left out, unless single atoms gather into islands. A gas with a calculated vapour pressure counts as volatile above 1e-4 Pa, a sharp switch that can itself start or stop the growth. Only this cycle's own layers lend their curves, so another cycle on this face may crowd the same fragment differently. A molecule that may lie on top of the layer takes almost no room, so one that evaporates slowly can pile up past a layer. A metal complex's saddle is raised as its reactants are, and any other by the mean of its two sides. There are no hydrogen bonds between unlike species, so NH3 and H2O are hindered too much. In 5678 of our rev-vdW-DF2 calculations of a fragment or a saddle in a layer of another, made after this rule was chosen, the mean rise was 0.52 eV, and 0.80 eV by this rule, whose mean error was 0.50 eV (77% of the rises' mean size). 40% of those layers were of O, CO, Cl or F, and 75% on pure metals. A full layer can jam, since a step's products need their whole size in it, which can give a false lack of growth. Growth can be very sensitive to those sizes: making one residue 7% smaller cut one cycle's a hundredfold, and giving fragments that differ only in H their own sizes, in place of one, moved some onsets by over 200 K, in several functionals alike. The model also assumes that H crowds only H, that bare metal atoms crowd only each other, that a co-reactant's own O, N, halogen, Si, B, Al or Zn species crowd only each other (but for O beside a halide or oxide precursor), and that all the rest crowd each other. In DFT's layers those groups do crowd each other. The assumption stands in for a real layer's defects and for reactions on top of it, so the groups' amounts can add up to more than a real face holds. One further run has a single group. Where a layer was calculated in two cells, and its lone fragment binds more strongly in the wider one than in the narrower, that gain is left out, as is any smaller repulsion."}, "checks_against_measurements": ["This model missed our pass mark against published processes (70% of each outcome right, and temperatures within 50 K, better than guessing their median and 75% in order). So did an earlier version, whose cases guided its changes. It ran at its own doses, on flat faces, and is fitted to no case, but wasn't built blind to any. Growth counted, self-limited or not, at any temperature that the paper tried, unless one foreign solid stayed favoured. The figures are rev-vdW-DF2's. Its new cases are too few for a pass. Of 6 processes that grew the metal, it grew it in 3, but all of those are just old cases with one more dose. In 6 that grew an oxide or a nitride, it grew no metal, but nothing else either. For 7 precursors, its temperatures of decomposition were a mean 219 K from the published ones (42% of the absolute temperature; +162 K with its sign), or 120 K (23%; +40 K) if their carbon can become graphite, against 85 K for guessing their median. Many of the published ones are only upper bounds, and one is disputed. On the old cases, which are no test of the changes, it grew the metal in 19 of the 24 that did (RPBE in 4, and rev-vdW-DF2 in 2 if every adsorbate crowds every other), and wrongly in 3 of the 11 that didn't. It was off by 78 K (16%; +58 K) in 18 lowest reported temperatures of growth, against 47 K for guessing, and by 267 K (50%; +255 K) in 8 of decomposition, or 126 K (24%; +37 K) with graphite, against 86 K. Temperatures outside 50 to 650 °C count as those ends, and without graphite 9 of the 15 precursors didn't decompose below 650 °C. Most of the processes that grew the metal burn the ligands of Ru, Rh or Ir, and none confirms the model's growth from a chloride, or of a silicide or an aluminide.", "Against the tabulated enthalpies of 26 whole reactions of 12 precursors (halides, carbonyls and RuO₄), for each molecule of precursor, the mean absolute error was 1.57 eV (47% of the mean size) in rev-vdW-DF2, 1.59 (47%) in r²SCAN+rVV10, 1.94 (57%) in optB88-vdW and 1.76 (52%) in RPBE. Every one was too far uphill in every method, so the methods' spread doesn't show this error. VASP repeated three of them in all but RPBE, and was a further 0.05 to 0.36 eV uphill (2% to 13% of the error). In rev-vdW-DF2, 93 differences between them of over 0.3 eV (5.1 on average) were 15% off, and 95% had the right sign. So rev-vdW-DF2 missed our pass mark (0.5 eV and 15%). For 3 that burn two precursors' ligands, the mean absolute error was 5.53 eV (8.9% of the mean size) in rev-vdW-DF2, 4.46 (7.1%) in r²SCAN+rVV10, 5.67 (9.1%) in optB88-vdW and 4.88 (7.8%) in RPBE. So rev-vdW-DF2 missed our pass mark (the same).", "Against 15 barriers of small molecules on Ru, Rh, Ir and NiAl, derived from measurements (three are those of functionals that match molecular beams, one of them RPBE), the mean absolute error was 0.41 eV (46% of the mean size) in rev-vdW-DF2, 0.50 (55%) in r²SCAN+rVV10, 0.35 (39%) in optB88-vdW and 0.16 (18%) in RPBE. On average rev-vdW-DF2 put the 7 from the gas 0.56 eV (77%) too low, the 5 splittings on the surface 0.29 eV (31%) too low and the 3 recombinations 0.28 eV (22%) too high. In rev-vdW-DF2, 29 differences between them of over 0.2 eV (0.87 on average) were 58% off, and 86% had the right sign. So rev-vdW-DF2 missed our pass mark (0.2 eV and 25%, with differences under 50% off and 85% right in sign). RPBE met it. Trends between faces are barely tested. No measured case had a halogen, a precursor or a large ligand, or was on Mo or a silicide.", "Against 9 binding energies of H, O and small molecules on Ru, Rh and Ir, derived from measurements, the mean absolute error was 0.33 eV (29% of the mean size) in rev-vdW-DF2, 0.49 (43%) in r²SCAN+rVV10, 0.33 (29%) in optB88-vdW and 0.29 (25%) in RPBE. In rev-vdW-DF2, all of them were too strong. RPBE's error is mostly that of NH₃ and two alkanes, which it binds too weakly or not at all. In rev-vdW-DF2, 7 differences between them of over 0.2 eV (0.61 on average) were 25% off, and 100% had the right sign. So rev-vdW-DF2 missed our pass mark (0.2 eV and 25%, with differences under 50% off and 85% right in sign). Trends between faces are barely tested. No measured case had a halogen, a precursor or a large ligand, or was on Mo or a compound."], "this_network": {"fragments": 53, "steps": {"with a saddle": 78, "with an estimated top": 3}, "layers": 11}, "how_steps_are_given": "Each functional's list is the reaction energy and the barrier (electronic, in eV), and log10 of the rate constant per second at 200, 300 and 400 °C. All are for the bare face, and count from reactants that lie apart, so crowding changes them. A rate is the constant times each reactant's coverage, and a landing's is for one site at its dose's pressure. The bonds and the prefactor are rev-vdW-DF2's, and the prefactor goes with the electronic barrier at 300 °C. The lists of fastest steps rank only scissions, chosen transfers and desorption, and not additions or most other reverse steps, which may be faster.", "cycle": {"simulation": "rev-vdW-DF2's at 400 °C", "outcome": "no growth of Rh, with solid C favoured", "route": "A closed route for one unit of film, which doesn't run at any useful rate. It's pieced together from the commonest steps in any of that simulation's cycles, with a preference for taking up a co-reactant and for ordinary by-products.", "net": {"reaction": "Rh(acac)3(g) + 3/2 CH3OH(g) → Rh(s) + 3 Hacac(g) + 3/2 HCHO(g)", "electronic energy, and free energy at 200, 300 and 400 °C with each gas at 1 bar, in eV": {"rev-vdW-DF2": [0.92, -1.08, -1.44, -1.79], "r²SCAN+rVV10": [1.43, -0.58, -0.93, -1.28], "optB88-vdW": [1.21, -0.79, -1.15, -1.5], "RPBE": [0.31, -1.69, -2.05, -2.4]}, "agreement": "The functionals agree on the sign at 300 °C, where they differ by up to 1.12 eV, or 80% of its mean size.", "by_other_methods": {"about": "Enthalpy at 298 K, partly from measurement. The gases and the solid's free atoms are in each method, in Gaussians, with rev-vdW-DF2's vibrations. The atoms condense by their elements' measured enthalpies of sublimation (CRC Handbook, 2000), and a compound forms from its elements in rev-vdW-DF2. It has no spin–orbit coupling, whose lowering of a heavy atom would put deposition further downhill. No rate or simulation uses it. Against the tabulated enthalpies of 12 reductions of gaseous halides and oxides by H₂, the mean absolute error was 0.46 eV (20% of the mean size) in ωB97M-V, 0.55 (23%) in ωB97M(2) and 0.35 (15%) in CCSD(T). So ωB97M-V missed our pass mark (0.5 eV and 15%). On the 26 reactions by which the slabs' methods were checked, the mean absolute error was 0.72 eV (21% of the mean size) in ωB97M-V, 0.85 (25%) in ωB97M(2) and 0.32 (9.4%) in CCSD(T). On the 3 that burn ligands, the mean absolute error was 1.68 eV (2.7% of the mean size) in ωB97M-V, 1.68 (2.7%) in ωB97M(2) and 0.32 (2.1%) in CCSD(T) (on the 1 that gave a value). No scored case had Rh or Ir.", "enthalpy_at_25_°C_eV": {"ωB97M-V": 0.32, "ωB97M(2)": 0.83}}}, "doses": [{"dose": "Rh(acac)3", "sum": "Rh(acac)3(g) + 3 CH* → Rh(s) + 3 Hacac(g) + 3 C*", "steps": [{"step": "Rh(acac)3(g) → Rh(acac)3*", "rev-vdW-DF2": [-2.44, 0.0, 3.6, 3.6, 3.5], "r²SCAN+rVV10": [-3.27, 0.0, 3.6, 3.6, 3.5], "optB88-vdW": [-2.52, 0.0, 3.6, 3.6, 3.5], "RPBE": [1.55, 1.55, -21.9, -19.1, -17.1]}, {"step": "Rh(acac)3* → Rh(acac)2* + acac*", "note": "Its top isn't a converged saddle, but is held where a learned potential's was.", "rev-vdW-DF2": [-1.3, 0.82, 5.0, 6.5, 7.5], "r²SCAN+rVV10": [-1.54, 0.94, 3.7, 5.4, 6.6], "optB88-vdW": [-1.12, 0.77, 5.5, 6.9, 7.9], "RPBE": [-0.33, 0.83, 4.8, 6.4, 7.4], "log10_prefactor": 13.7}, {"step": "Rh(acac)2* → Rh(acac)* + acac*", "note": "Its top is the highest of several saddles.", "rev-vdW-DF2": [0.8, 1.12, 2.2, 4.3, 5.8], "r²SCAN+rVV10": [0.98, 1.29, 0.4, 2.9, 4.6], "optB88-vdW": [0.78, 1.1, 2.5, 4.5, 6.0], "RPBE": [0.25, 0.79, 5.8, 7.3, 8.3], "bonds_at_the_saddle": "Rh–O 2.73 Å", "log10_prefactor": 14.2}, {"step": "CH* → C* + H*", "times": "3", "rev-vdW-DF2": [0.28, 1.03, 3.5, 5.2, 6.4], "r²SCAN+rVV10": [0.17, 0.98, 3.9, 5.6, 6.8], "optB88-vdW": [0.35, 1.09, 2.8, 4.6, 5.9], "RPBE": [0.37, 1.1, 2.7, 4.5, 5.9], "bonds_at_the_saddle": "C–H 1.61 Å", "log10_prefactor": 14.2}, {"step": "Rh(acac)* + H* → Rh* + Hacac*", "note": "Its top is the highest of several saddles.", "rev-vdW-DF2": [0.25, 1.12, 1.5, 3.5, 4.9], "r²SCAN+rVV10": [0.26, 1.26, 0.0, 2.3, 3.8], "optB88-vdW": [0.34, 1.16, 1.1, 3.1, 4.6], "RPBE": [0.57, 1.36, -1.1, 1.3, 3.0], "bonds_at_the_saddle": "Rh–O 2.03 Å, O–H 1.41 Å", "log10_prefactor": 13.3}, {"step": "acac* + H* → Hacac*", "times": "2", "rev-vdW-DF2": [0.11, 0.88, 3.7, 5.3, 6.4], "r²SCAN+rVV10": [0.18, 0.99, 2.5, 4.3, 5.6], "optB88-vdW": [0.11, 0.92, 3.2, 4.9, 6.1], "RPBE": [0.06, 0.9, 3.5, 5.1, 6.3], "bonds_at_the_saddle": "O–H 1.39 Å", "log10_prefactor": 13.0}, {"step": "Hacac* → Hacac(g)", "times": "3", "rev-vdW-DF2": [1.58, 1.58, 3.0, 5.9, 7.9], "r²SCAN+rVV10": [2.06, 2.06, -2.1, 1.7, 4.3], "optB88-vdW": [1.57, 1.57, 3.2, 6.0, 8.0], "RPBE": [-0.33, 0.0, 13.0, 13.1, 13.1], "log10_prefactor": 19.8}, {"step": "Rh* → Rh(s)", "reaction_energy_eV": {"rev-vdW-DF2": -1.55, "r²SCAN+rVV10": -1.62, "optB88-vdW": -1.47, "RPBE": -1.36}}]}, {"dose": "CH3OH", "sum": "3/2 CH3OH(g) + 3 C* → 3/2 HCHO(g) + 3 CH*", "steps": [{"step": "CH3OH(g) → CH3OH*", "times": "3/2", "rev-vdW-DF2": [-0.66, 0.0, 5.2, 5.1, 5.1], "r²SCAN+rVV10": [-0.82, 0.0, 5.2, 5.1, 5.1], "optB88-vdW": [-0.7, 0.0, 5.2, 5.1, 5.1], "RPBE": [-0.03, 0.0, 1.8, 2.0, 2.2]}, {"step": "CH3OH* → CH3O* + H*", "times": "3/2", "rev-vdW-DF2": [-0.2, 0.81, 6.1, 7.2, 8.0], "r²SCAN+rVV10": [-0.3, 0.86, 5.6, 6.8, 7.7], "optB88-vdW": [-0.15, 0.85, 5.7, 6.9, 7.8], "RPBE": [0.04, 0.93, 4.8, 6.1, 7.1], "bonds_at_the_saddle": "O–H 1.56 Å", "log10_prefactor": 14.3}, {"step": "CH3O* → HCHO* + H*", "times": "3/2", "rev-vdW-DF2": [-0.15, 0.58, 7.9, 8.7, 9.3], "r²SCAN+rVV10": [-0.21, 0.55, 8.2, 9.0, 9.5], "optB88-vdW": [-0.07, 0.67, 6.9, 7.9, 8.7], "RPBE": [-0.02, 0.68, 6.8, 7.8, 8.5], "bonds_at_the_saddle": "C–H 1.48 Å", "log10_prefactor": 13.8}, {"step": "HCHO* → HCHO(g)", "times": "3/2", "rev-vdW-DF2": [1.13, 1.13, 6.0, 7.9, 9.3], "r²SCAN+rVV10": [1.4, 1.4, 3.2, 5.6, 7.3], "optB88-vdW": [1.11, 1.11, 6.2, 8.1, 9.4], "RPBE": [0.34, 0.34, 13.0, 13.1, 13.1], "log10_prefactor": 17.9}, {"step": "C* + H* → CH*", "times": "3", "rev-vdW-DF2": [-0.28, 0.74, 5.5, 6.9, 7.8], "r²SCAN+rVV10": [-0.17, 0.82, 4.7, 6.2, 7.3], "optB88-vdW": [-0.35, 0.74, 5.5, 6.9, 7.9], "RPBE": [-0.37, 0.73, 5.6, 7.0, 8.0], "bonds_at_the_saddle": "C–H 1.61 Å", "log10_prefactor": 13.4}]}]}, "competing_reactions": {"fastest_steps_of_each_reactant_and_ligand": {"Rh(acac)3*": [{"step": "Rh(acac)3* → Rh(CH3C(O)CHC(CH2)O)(acac)2* + H*", "rev-vdW-DF2": [-1.2, 0.39, 10.1, 10.6, 10.9], "r²SCAN+rVV10": [-1.55, 0.33, 10.7, 11.1, 11.4], "optB88-vdW": [-1.04, 0.5, 8.9, 9.6, 10.1], "RPBE": [0.23, 0.5, 8.9, 9.6, 10.1], "bonds_at_the_saddle": "C–H 1.39 Å", "log10_prefactor": 14.0}, {"step": "Rh(acac)3* → Rh(acac)2* + acac*", "values": "as above"}, {"step": "Rh(acac)3* → Rh(acac)3(g)", "rev-vdW-DF2": [2.44, 2.44, -4.0, 0.6, 3.9], "r²SCAN+rVV10": [3.27, 3.27, -12.9, -6.7, -2.4], "optB88-vdW": [2.52, 2.52, -4.8, 0.0, 3.3], "RPBE": [-1.55, 0.0, 13.0, 13.1, 13.1], "log10_prefactor": 22.1}], "CH3OH*": [{"step": "CH3OH* → CH3OH(g)", "rev-vdW-DF2": [0.66, 0.66, 9.6, 10.7, 11.4], "r²SCAN+rVV10": [0.82, 0.82, 7.9, 9.2, 10.1], "optB88-vdW": [0.7, 0.7, 9.2, 10.3, 11.1], "RPBE": [0.03, 0.03, 13.0, 13.1, 13.1], "log10_prefactor": 16.5}, {"step": "acac* + CH3OH* → Hacac* + CH3O*", "rev-vdW-DF2": [-0.09, 0.21, 9.6, 9.9, 10.1], "r²SCAN+rVV10": [-0.12, 0.2, 9.8, 10.0, 10.2], "optB88-vdW": [-0.05, 0.22, 9.6, 9.8, 10.0], "RPBE": [0.11, 0.47, 6.9, 7.6, 8.1], "bonds_at_the_saddle": "O–H 1.90 Å, O–H 1.01 Å", "log10_prefactor": 11.8}, {"step": "CH3OH* → CH2OH* + H*", "rev-vdW-DF2": [-0.13, 0.68, 6.4, 7.4, 8.1], "r²SCAN+rVV10": [-0.22, 0.65, 6.8, 7.7, 8.4], "optB88-vdW": [-0.04, 0.79, 5.2, 6.4, 7.3], "RPBE": [0.12, 0.89, 4.1, 5.5, 6.5], "bonds_at_the_saddle": "C–H 1.47 Å", "log10_prefactor": 13.4}], "acac*": [{"step": "acac* → CH3C(O)CHC(CH2)O* + H*", "rev-vdW-DF2": [-0.29, 0.39, 10.5, 11.1, 11.4], "r²SCAN+rVV10": [-0.41, 0.32, 11.2, 11.6, 11.9], "optB88-vdW": [-0.25, 0.46, 9.8, 10.4, 10.9], "RPBE": [-0.26, 0.43, 10.1, 10.7, 11.2], "bonds_at_the_saddle": "C–H 1.42 Å", "log10_prefactor": 14.5}, {"step": "acac* + CH3OH* → Hacac* + CH3O*", "values": "as above"}]}, "the_precursor_alone": {"about": "One dose and purge of the precursor on the clean face at 400 °C, in rev-vdW-DF2's simulation.", "gases_given_off_less_taken_up_per_nm2": {"H2(g)": 6.1, "CO(g)": 3.5, "Rh(acac)3(g)": -0.58}, "left_on_each_nm2": {"C*": 4.0, "C2*": 0.59}, "one_of_its_routes": "Rh(acac)3(g) → Rh(s) + 6 CO(g) + 21/2 H2(g) + 9 C*", "steps": [{"step": "Rh(acac)3(g) → Rh(acac)3*", "values": "as above"}, {"step": "Rh(acac)3* → Rh(CH3C(O)CHC(CH2)O)(acac)2* + H*", "values": "as above"}, {"step": "Rh(CH3C(O)CHC(CH2)O)(acac)2* → Rh(acac)2* + CH3C(O)CHC(CH2)O*", "rev-vdW-DF2": [-0.39, 0.96, 4.5, 6.2, 7.5], "r²SCAN+rVV10": [-0.4, 1.09, 3.1, 5.1, 6.5], "optB88-vdW": [-0.33, 0.92, 5.0, 6.6, 7.8], "RPBE": [-0.82, 0.56, 8.7, 9.8, 10.5], "bonds_at_the_saddle": "Rh–O 2.72 Å", "log10_prefactor": 14.7}, {"step": "Rh(acac)2* → Rh(CH3C(O)CHC(CH2)O)(acac)* + H*", "rev-vdW-DF2": [-0.42, 0.42, 10.5, 11.1, 11.5], "r²SCAN+rVV10": [-0.53, 0.39, 10.7, 11.3, 11.7], "optB88-vdW": [-0.36, 0.47, 9.9, 10.6, 11.1], "RPBE": [-0.28, 0.41, 10.6, 11.2, 11.6], "bonds_at_the_saddle": "C–H 1.41 Å", "log10_prefactor": 14.8}, {"step": "Rh(CH3C(O)CHC(CH2)O)(acac)* → Rh(acac)* + CH3C(O)CHC(CH2)O*", "note": "Its top is the highest of several saddles.", "rev-vdW-DF2": [0.93, 1.29, 0.2, 2.7, 4.3], "r²SCAN+rVV10": [1.1, 1.36, -0.5, 2.1, 3.8], "optB88-vdW": [0.89, 1.26, 0.6, 2.9, 4.6], "RPBE": [0.27, 1.07, 2.7, 4.7, 6.0], "bonds_at_the_saddle": "Rh–O 2.47 Å", "log10_prefactor": 14.0}, {"step": "Rh(acac)* → Rh(CH3C(O)CHC(CH2)O)* + H*", "rev-vdW-DF2": [-0.53, 0.35, 9.9, 10.3, 10.6], "r²SCAN+rVV10": [-0.7, 0.29, 10.5, 10.8, 11.0], "optB88-vdW": [-0.42, 0.46, 8.8, 9.4, 9.8], "RPBE": [-0.15, 0.61, 7.1, 8.0, 8.7], "bonds_at_the_saddle": "C–H 1.40 Å", "log10_prefactor": 13.4}, {"step": "Rh(CH3C(O)CHC(CH2)O)* → Rh* + CH3C(O)CHC(CH2)O*", "rev-vdW-DF2": [0.39, 0.71, 5.3, 6.6, 7.6], "r²SCAN+rVV10": [0.37, 0.68, 5.6, 6.9, 7.8], "optB88-vdW": [0.41, 0.71, 5.3, 6.6, 7.6], "RPBE": [0.4, 0.77, 4.7, 6.2, 7.2], "bonds_at_the_saddle": "Rh–O 2.38 Å", "log10_prefactor": 12.9}, {"step": "CH3C(O)CHC(CH2)O* → CH2C(O)CHC(CH2)O* + H*", "times": "3", "rev-vdW-DF2": [-0.4, 0.26, 10.7, 10.9, 11.1], "r²SCAN+rVV10": [-0.52, 0.2, 11.3, 11.4, 11.6], "optB88-vdW": [-0.29, 0.39, 9.3, 9.8, 10.2], "RPBE": [-0.12, 0.52, 7.9, 8.7, 9.2], "bonds_at_the_saddle": "C–H 1.44 Å", "log10_prefactor": 13.2}, {"step": "CH2C(O)CHC(CH2)O* → CH2C(O)CHC(CH)O* + H*", "times": "3", "rev-vdW-DF2": [0.54, 1.13, 3.2, 5.1, 6.4], "r²SCAN+rVV10": [0.63, 1.24, 2.0, 4.1, 5.5], "optB88-vdW": [0.62, 1.2, 2.4, 4.4, 5.8], "RPBE": [0.38, 0.99, 4.7, 6.3, 7.4], "bonds_at_the_saddle": "C–H 1.58 Å", "log10_prefactor": 15.0}, {"step": "CH2C(O)CHC(CH)O* → CH2C(O)CHCO* + CH*", "times": "3", "rev-vdW-DF2": [-0.68, 0.52, 7.8, 8.7, 9.4], "r²SCAN+rVV10": [-0.86, 0.52, 7.8, 8.7, 9.4], "optB88-vdW": [-0.59, 0.6, 7.0, 8.1, 8.8], "RPBE": [-0.45, 0.65, 6.4, 7.6, 8.4], "bonds_at_the_saddle": "C–C 1.82 Å", "log10_prefactor": 13.3}, {"step": "CH2C(O)CHCO* → CH2C(CH)O* + CO*", "times": "3", "rev-vdW-DF2": [-0.26, 0.82, 5.4, 6.9, 7.9], "r²SCAN+rVV10": [-0.28, 0.91, 4.4, 6.1, 7.3], "optB88-vdW": [-0.23, 0.81, 5.5, 7.0, 8.0], "RPBE": [-0.44, 0.6, 7.7, 8.8, 9.6], "bonds_at_the_saddle": "C–C 1.83 Å", "log10_prefactor": 14.1}, {"step": "CH2C(CH)O* → CH2C(C)O* + H*", "times": "3", "rev-vdW-DF2": [-0.1, 0.45, 10.3, 10.9, 11.4], "r²SCAN+rVV10": [-0.17, 0.56, 9.1, 10.0, 10.6], "optB88-vdW": [-0.02, 0.47, 10.1, 10.8, 11.3], "RPBE": [-0.04, 0.23, 12.6, 12.9, 13.1], "bonds_at_the_saddle": "C–H 1.55 Å", "log10_prefactor": 14.9}, {"step": "CH2C(C)O* → CH2CO* + C*", "times": "3", "rev-vdW-DF2": [-0.29, 0.55, 8.4, 9.3, 10.0], "r²SCAN+rVV10": [-0.39, 0.65, 7.3, 8.5, 9.3], "optB88-vdW": [-0.27, 0.54, 8.5, 9.4, 10.1], "RPBE": [-0.27, 0.39, 10.1, 10.8, 11.2], "bonds_at_the_saddle": "C–C 1.99 Å", "log10_prefactor": 14.2}, {"step": "CH2CO* → CHCO* + H*", "times": "3", "rev-vdW-DF2": [-0.17, 0.5, 9.6, 10.3, 10.8], "r²SCAN+rVV10": [-0.14, 0.56, 8.9, 9.7, 10.3], "optB88-vdW": [-0.12, 0.55, 9.0, 9.8, 10.4], "RPBE": [-0.26, 0.4, 10.6, 11.2, 11.6], "bonds_at_the_saddle": "C–H 1.54 Å", "log10_prefactor": 14.7}, {"step": "CHCO* → CO* + CH*", "times": "3", "rev-vdW-DF2": [-1.19, 0.24, 11.0, 11.4, 11.7], "r²SCAN+rVV10": [-1.33, 0.2, 11.4, 11.8, 12.0], "optB88-vdW": [-1.13, 0.32, 10.1, 10.7, 11.0], "RPBE": [-1.11, 0.31, 10.2, 10.8, 11.1], "bonds_at_the_saddle": "C–C 1.59 Å", "log10_prefactor": 13.5}, {"step": "CO* → CO(g)", "times": "6", "rev-vdW-DF2": [2.1, 2.1, -5.7, -1.9, 0.7], "r²SCAN+rVV10": [2.3, 2.3, -7.8, -3.7, -0.8], "optB88-vdW": [2.0, 2.0, -4.6, -1.0, 1.5], "RPBE": [1.58, 1.58, -0.2, 2.7, 4.6], "log10_prefactor": 16.6}, {"step": "CH* → C* + H*", "times": "6", "values": "as above"}, {"step": "2 H* → H2*, with no saddle by assumption", "times": "21/2", "note": "Many starts of H2* fell apart as they relaxed on the learned potential PET-MAD, so the simulation lets it split and rejoin with no saddle, beside any path that has one. DFT didn't test that.", "reaction_energy_eV": {"rev-vdW-DF2": 0.57, "r²SCAN+rVV10": 0.62, "optB88-vdW": 0.53, "RPBE": 0.53}}, {"step": "H2* → H2(g)", "times": "21/2", "rev-vdW-DF2": [0.47, 0.47, 9.4, 10.2, 10.7], "r²SCAN+rVV10": [0.65, 0.65, 7.4, 8.6, 9.3], "optB88-vdW": [0.39, 0.39, 10.3, 10.9, 11.3], "RPBE": [0.22, 0.22, 12.0, 12.3, 12.6], "log10_prefactor": 14.3}, {"step": "Rh* → Rh(s)", "values": "as above"}]}, "by_thermodynamics": {"about": "Each reactant's most favourable overall reaction by itself or with the film, whatever its rate, among the calculated solids and this network's gases, by rev-vdW-DF2's free energy at 300 °C.", "Rh(acac)3": {"reaction": "Rh(acac)3(g) → Rh(s) + 27/4 C(s) + 3 CO2(g) + 21/4 CH4(g)", "electronic energy, and free energy at 200, 300 and 400 °C with each gas at 1 bar, in eV": {"rev-vdW-DF2": [-4.12, -9.22, -10.18, -11.11], "r²SCAN+rVV10": [-3.84, -8.94, -9.89, -10.83], "optB88-vdW": [-4.01, -9.11, -10.07, -11.0], "RPBE": [-4.95, -10.05, -11.01, -11.94]}, "agreement": "The functionals agree on the sign at 300 °C, where they differ by up to 1.12 eV, or 11% of its mean size."}, "CH3OH": {"reaction": "CH3OH(g) → 1/4 CO2(g) + 3/4 CH4(g) + 1/2 H2O(g)", "electronic energy, and free energy at 200, 300 and 400 °C with each gas at 1 bar, in eV": {"rev-vdW-DF2": [-0.68, -0.99, -1.04, -1.09], "r²SCAN+rVV10": [-0.7, -1.01, -1.06, -1.11], "optB88-vdW": [-0.68, -0.99, -1.04, -1.1], "RPBE": [-0.78, -1.09, -1.15, -1.2]}, "agreement": "The functionals agree on the sign at 300 °C, where they differ by up to 0.11 eV, or 10% of its mean size."}}, "decomposition_in_the_gas": {"method": "Single points in Gaussian bases in our DFT code, on PBE0-D3(BJ) structures, for the single steps that a search with the learned potential OrbMol-v2 found likeliest. Saddles have transition-state theory's rates, and bonds that break without one a ceiling, from rejoining at every collision. The rates are for 10 Pa of the vapour in 100 Pa of N2, and are forward ones alone, so less is lost where the products rejoin. Surfaces, chains and routes of several steps aren't counted, and can be far faster. Against 5 measured rates of silanes' and aluminium alkyls' eliminations at high pressure, the rates were off by a mean factor of 18.1 in ωB97M-V, 19.8 in PBE0-D3(BJ) and 86.0 in r²SCAN-D4. As free-energy barriers, in ωB97M-V, 8 differences between them of over 0.2 eV (0.68 on average) were 29% off, and 100% had the right sign. So ωB97M-V missed our pass mark (tenfold, with differences under 50% off and 85% right in sign). No transition metal's rate was checked, nor the slowing at low pressure. These rates aren't in the simulation.", "Rh(acac)3": {"fastest_at_400_°C": "Rh(acac)3 → Rh(acac)2 + acac", "log10 of a ceiling on the calculated channels' forward rate per second at 200, 300 and 400 °C": {"ωB97M-V": [-8.3, -3.0, 0.8], "PBE0-D3(BJ)": [-8.3, -2.9, 0.8], "r²SCAN-D4": [-11.1, -5.8, -1.7], "ωB97M(2)": [-11.8, -5.9, -1.7]}}, "CH3OH": {"fastest_at_400_°C": "CH3OH → CH3 + OH", "log10 of a ceiling on the calculated channels' forward rate per second at 200, 300 and 400 °C": {"ωB97M-V": [-27.2, -20.1, -15.0], "PBE0-D3(BJ)": [-26.3, -19.3, -14.4], "r²SCAN-D4": [-24.5, -17.9, -13.2], "ωB97M(2)": [-27.5, -20.3, -15.2], "CCSD(T)": [-26.8, -19.7, -14.8]}}}}, "simulated_growth": {"about": "Simulated every 25 °C. Growth is the metal's atoms a nm² in the last cycle, and counts from 0.15. It's unlimited, as in chemical vapour deposition, if it's over 30 or if a dose of the precursor by itself still deposits over a quarter as much after 200 to 1,900 s of it, on the shared steps, which lack any traps or routes that this cycle's add. That deposit may then still be changing, by tenfold or more. What one reactant deposits otherwise is named at about that share, and etching is a net loss of the metal. Such rates assume an endless supply of gas. Self-limited growth needn't be saturated, since the cycle may clear the residues that stop a reactant by itself. A window is where growth is self-limited, the metal's share of the deposit is within 9 at.% of the film's, the precursor doesn't go on depositing with its residues, and no foreign solid is named. One is named only if it's favoured at the end of every dose (in unlimited growth, of the precursor's), among the elements and the incomplete set of compounds, nearly all binary, that were calculated. The face also has to hold over one atom a nm² of each of its foreign elements, even if only in whole ligands, so a solid may be favoured within a window too. Of several, the one that gains most for each of its atoms is named, though another may be more stable. All four functionals put every checked deposition from a halide, a carbonyl or RuO4 too far uphill, by about half of its enthalpy's mean size, so a lack of growth, or etching, may be false even where they agree.", "doubt": "The precursor's carbon has no sink in the model's main runs, so any that stays shuts the face, and limits the growth by assumption. A lack of deposition by the precursor alone, or a window's upper end, is therefore no sign that it's stable. In the other limit, if its carbon can also become graphite with no barrier, which may be too easy, the precursor alone first goes on depositing at 225 °C in rev-vdW-DF2. Only bare C atoms and chains become graphite, so any other fragments can jam the face, and delay that by over 100 K.", "rev-vdW-DF2": {"outcomes": {"50 to 650 °C": "no growth of Rh, with solid C favoured"}, "°C": [100, 150, 200, 250, 300, 350, 400], "Rh in a cycle": [0, 0, 0, 0, 0, 0, 0], "Rh from the precursor alone, with no sink for its carbon": [0, 0, 0, 0, 0, 0, 0], "Rh from the precursor alone, if its residues can form solids, and its carbon graphite, with no barrier": [0, 0, 0.063, 1.3, 15, 120, 770], "C left in broken ligands by its first dose": [8.2, 8.8, 8.0, 7.2, 6.6, 5.9, 5.2], "at_400_°C_where_the_cycles_give_no_growth": {"left_on_each_nm2": {"C*": 3.8, "C2*": 1.0}, "most_limiting_step": "None was found within a few cycles, but making C2H2* → C2H2(g) ten times faster both ways helps later. Over the last 20 of 200 more cycles the mean growth is 0.0024 with that haste, and 0.00069 without. No other step was followed so long."}}, "r²SCAN+rVV10": {"outcomes": {"50 to 650 °C": "no growth of Rh, with solid C favoured"}, "°C": [100, 150, 200, 250, 300, 350, 400], "Rh in a cycle": [0, 0, 0, 0, 0, 0, 0], "Rh from the precursor alone, with no sink for its carbon": [0, 0.0091, 0, 0, 0, 0, 0], "Rh from the precursor alone, if its residues can form solids, and its carbon graphite, with no barrier": [0, 0.02, 0.038, 0.66, 7.9, 73, 460], "C left in broken ligands by its first dose": [8.3, 8.5, 11, 7.8, 7.9, 7.7, 7.3], "at_400_°C_where_the_cycles_give_no_growth": {"left_on_each_nm2": {"C*": 3.4, "C2*": 2.1, "CH*": 0.17, "CHC*": 0.11}, "most_limiting_step": "C2H2* → C2H2(g), in the dose and purge of CH3OH. Its barrier on the bare face is 3.15 eV. Made ten times faster both ways, it raises the growth a few cycles later from 0.0019 to 0.011, the most of 31 tried that pile up no residue. Over the last 20 of 200 more cycles the mean growth is 0.013 with that haste, and 0.0019 without."}}, "optB88-vdW": {"outcomes": {"50 to 650 °C": "no growth of Rh, with solid C favoured"}, "°C": [100, 150, 200, 250, 300, 350, 400], "Rh in a cycle": [0, 0, 0, 0, 0, 0, 0], "Rh from the precursor alone, with no sink for its carbon": [0.005, 0, 0, 0, 0, 0, 0], "Rh from the precursor alone, if its residues can form solids, and its carbon graphite, with no barrier": [0.0052, 0.014, 0.28, 5.0, 55, 430, 2500], "C left in broken ligands by its first dose": [8.8, 9.8, 8.0, 7.5, 7.0, 6.2, 5.3], "at_400_°C_where_the_cycles_give_no_growth": {"left_on_each_nm2": {"C*": 3.4, "C2*": 1.1}, "most_limiting_step": "C2H2* → C2H2(g), in the dose and purge of CH3OH. Its barrier on the bare face is 2.71 eV. Made ten times faster both ways, it raises the growth a few cycles later from 0.0029 to 0.013, the most of 31 tried that pile up no residue. Over the last 20 of 200 more cycles the mean growth is 0.013 with that haste, and 0.0029 without."}}, "RPBE": {"outcomes": {"50 to 650 °C": "no growth of Rh"}, "°C": [100, 150, 200, 250, 300, 350, 400], "Rh in a cycle": [0, 0, 0, 0, 0, 0, 0], "Rh from the precursor alone, with no sink for its carbon": [0, 0, 0, 0, 0, 0, 0], "Rh from the precursor alone, if its residues can form solids, and its carbon graphite, with no barrier": [0, 0, 0, 0, 0, 0, 0], "C left in broken ligands by its first dose": [0, 0, 0, 0, 0, 0, 0], "at_400_°C_where_the_cycles_give_no_growth": {"left_on_each_nm2": {}}}, "rev-vdW-DF2, if every adsorbate crowds every other": {"50 to 650 °C": "no growth of Rh, with solid C favoured"}}, "one_simulated_cycle": {"about": "Cycle 100 of rev-vdW-DF2's simulation at 400 °C, on each nm². Only the largest amounts are given.", "doses": [{"dose": "Rh(acac)3", "gases_given_off_less_taken_up": {"H2(g)": 0.014}, "left_after_its_purge": {"C*": 3.8, "C2*": 1.0}}, {"dose": "CH3OH", "gases_given_off_less_taken_up": {"H2(g)": 4.6, "CH3OH(g)": -2.6, "CO(g)": 2.0, "HCHO(g)": 0.65}, "left_after_its_purge": {"C*": 3.8, "C2*": 1.0}}]}, "simulated_window_up_to_400_°C": {"rev-vdW-DF2": "none", "r²SCAN+rVV10": "none", "optB88-vdW": "none", "RPBE": "none", "agreement": "No functional has one.", "rev-vdW-DF2, if every adsorbate crowds every other": "none"}}